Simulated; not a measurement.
{"formula": "CaNb2O4", "space_group": "Pbcm", "property": "point defect", "of": {"defect": "C on O's site", "site": ["O", "8e", 0.0074, 0.1379, 0.5043]}, "method": {"name": "r²SCAN supercell at one k-point, searched from several starting structures in PBEsol, relaxed in VASP, given its energies by single points in our DFT code, corrected for its size, and set against HSE06's band edges, with VASP's changes of energy in a larger supercell of 224 atoms", "program": "VASP 6.6.1 for the supercells' structures, with our DFT code for their energies, our DFT code for the band edges and the permittivity, and pydefect 0.10.1 for the correction", "known_error": "Twenty-four acceptors' levels were 0.26 eV from measured ones on average, and mostly too deep; formation energies were 0.5 eV off for Schottky and Frenkel pairs, nearly all in halides, and a like calculation of neutral oxygen vacancies was 0.8 eV off; those tests had no larger supercell, with which 21 acceptors' error fell from 0.22 to 0.16 eV. All those tests but the oxygen vacancies' had VASP's energies for the supercells, and not our DFT code's. The cells weren't relaxed again in our DFT code, which would usually change the energies only slightly."}, "notes": ["Only the nearest neighbours are listed, so longer bonds may be left out. An element's sites are numbered in the order in which the structure lists them.", "The remaining notes are on the crystal's structure and ground state.", "The gap in r²SCAN is typically 20 to 30% too narrow, by our tests."], "caution": "Some of these results are doubtful; see the notes after them.", "structure": {"cell": {"a": 5.058, "b": 11.898, "c": 5.844}, "sites": [["Ca", "4d", 0.1915, 0.0037, 0.25], ["Nb", "4c", 0.3439, 0.25, 0], ["Nb", "4d", 0.1597, 0.7464, 0.25], ["O", "4d", 0.4861, 0.8565, 0.25], ["O", "4d", 0.4941, 0.6402, 0.25], ["O", "8e", 0.0074, 0.1379, 0.5043]], "relaxed_in": "r²SCAN", "starting_structure": "a measured one from the Crystallography Open Database"}, "values": {"host_band_gap_eV": 2.08, "stable_charges": null, "transition_levels": [{"charges": "-1/-2", "above_valence_band_eV": null, "below_conduction_band_eV": null}], "formation_energy_with_fermi_level_at_valence_band_top_eV": {"-1": null, "-2": 4.07}, "formation_energy_with_fermi_level_in_mid_gap_eV": 1.99, "growth_for_these_energies": {"favours_the_defect": "most", "chemical_potentials_from_elements_at_0_K_eV": {"C": -0.46, "O": -3.99}, "in_equilibrium_with": ["solid Ca₄Nb₂O₉ from the Materials Project", "solid Nb₆C₅ from the Materials Project", "solid Ca₂Nb₂O₇ from the Materials Project"]}}, "ground_state": {"method": "r²SCAN", "program": "our DFT code", "energy_above_hull_meV_per_atom": 0, "magnetic_order": "none"}, "notes_on_the_results": {"notes": ["Charges from 0 to −2 were calculated, in a supercell of 112 atoms whose images lie 11.7 Å apart. There, at one mean-value k-point, away from Γ, VASP relaxed 34 defect structures with PBEsol, and then, with r²SCAN, the best at each charge that the defect held. A relaxation stops, often at its first step in the second functional, once it is predicted to gain under 4 meV more in the first or 8 meV in the second, and that gain is counted. One that runs out of steps may have up to 50 meV left. The size correction (after Kumagai and Oba) uses a static permittivity of 7.8 to 14.0 by axis. Each of three sites of O had its own search through the charges. The numbers here are for the site O3, on which the defect costs least in PBEsol at a charge of −2.", "Aligned by the mean electrostatic potential, HSE06's valence-band top lies 0.28 eV below r²SCAN's, and its conduction-band bottom 0.32 eV above r²SCAN's, whose gap is 1.49 eV with the supercell's settings. Unless it is said below, a deep level stays put while those edges move, so its depth changes by that edge's shift.", "The formation energies and levels are from single points in our DFT code with r²SCAN, at the same k-point, on the structures that VASP relaxed: the perfect cell's and the defect's at charges of 0, −1 and −2. The elements' energies are our DFT code's too, as the chemical potentials are. The structures, the spins, the orbitals that decide which states count, the trapped hole's binding and the changes in the larger supercell are VASP's. So are r²SCAN's own gap and band edges above. Any other structure's energy is VASP's, plus the two codes' difference at the nearest of those charges.", "With r²SCAN, VASP also relaxed the states that are stable or nearly so in a larger supercell, of 224 atoms whose images lie 15.5 Å apart, and corrected them likewise. That changed their energies by −0.05 eV at 0 and −0.06 eV at −2. The results include those changes, while the structures and any other state's energy are the first cell's. Counting from the valence-band top, the first cell alone gave (0/−2) unsettled at 0.29 eV.", "The level (−1/−2) isn't settled: at a charge of −1, the search for a trapped hole found only one that has at most a quarter of its orbital on any one atom, and whose depth this method can't give. At a charge of 0 the hole has a wide orbital made of the band's own states, so that hole's energy is counted from the valence-band top, and moves with it from r²SCAN to HSE06.", "At a charge of −2, it has 3 Nb at 2.12 Å and 2 Ca at 2.36 to 2.40 Å, where O had 3 Nb at 2.16 Å and 2 Ca at 2.37 to 2.43 Å. At a charge of 0, it has 3 Nb at 2.09 Å and 2 Ca at 2.44 to 2.48 Å, where O had 3 Nb at 2.16 Å and 2 Ca at 2.37 to 2.43 Å.", "No run was made at a positive charge, since the search stops where PBEsol shows no level of the defect's own for more holes, so such a state isn't ruled out.", "The levels on the other sites are only for information, and are from r²SCAN's energies in the first supercell, counted from HSE06's valence-band top. On O2 it costs 0.18 eV more in mid-gap, and has (0/−2) unsettled at 0.39 eV. On O1 it costs 0.38 eV more in mid-gap, and has (0/−2) unsettled at 0.42 eV. So a lower state on another site may have been missed.", "These further numbers aren't settled. A state at a charge of −1 isn't counted, since a carrier might trap itself more deeply. If it is counted, then by r²SCAN's own states, at 0, −1 and −2, (0/−1) lies 0.12 eV above the valence-band top, and (−1/−2) lies 0.45 eV above the valence-band top. A carrier in a wide orbital is counted from its band edge there, and moves with it from r²SCAN to HSE06. The energy of a hole in a wide orbital depends on the cell. At its one k-point, the perfect crystal's highest filled level lies 0.43 eV below the valence-band top. At a charge of −1 the search for a trapped hole found one that is bound by 0.85 eV, but only 11% of it lies on its leading atom. The distortion that traps the hole costs 0.16 eV, so that its light would peak at 1.08 eV.", "Whether a charge more positive than −1 is stable isn't known, since that turns on an energy that this method can't give.", "These numbers aren't settled, and are only for information. The charges that came out stable are 0 and −2. With the Fermi level at the valence-band top, the formation energy came out at 3.50 eV at a charge of 0 and 3.82 eV or less at −1. A bound isn't a run's energy, but that of the next charge with a weakly bound carrier added. Counted from the valence-band top, the runs put the level (0/−2) at 0.29 eV.", "O₂ is taken as no richer than at 1000 K and 1 bar, and all else is at 0 K. With the Fermi level less than 0.05 eV below the conduction-band bottom its energy is below zero, so it would form until it had pushed the Fermi level back."]}, "run_times": {"this_property": ["Our DFT code, r²SCAN single point, 5 runs: from 13 s (28 atoms, 24 k-points) to 6.6 min (112 atoms, 1 k-point, charged cell) on 4 vCPUs, summing to 19 min.", "Our DFT code, HSE06 single point with band energies (28 atoms, 24 k-points, bands at 6 k-points): 2.9 min on 16 vCPUs (AMD EPYC).", "Our DFT code, r²SCAN single point with band energies (28 atoms, 64 k-points, bands at 4 k-points): 30 s on 4 vCPUs (AMD EPYC).", "Our DFT code, r²SCAN DFPT Γ-point phonons, permittivity and Born charges with their ground state (28 atoms, 48 k-points, further k-points of its own for the field's response): 2.2 min on 16 vCPUs (AMD EPYC).", "pydefect, finite-size charge corrections, 62 runs: 2 to 6 s each on 4 vCPUs, summing to 3.9 min.", "Its runs, timed or not, include those on the perfect crystal, and any on an element, but not those behind its hull of competing phases."]}}